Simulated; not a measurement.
{"formula": "Zn2FeCr3O8", "space_group": "R-3m", "property": "shifts of the vibrations at Γ with pressure", "method": {"name": "harmonic modes at Γ, from force constants by displacements in r²SCAN+U, in cells with 2% less and more volume, with the shape and atoms relaxed, in the same magnetic order", "program": "The DFT code, with our own scripts for the modes and their slopes", "known_error": "We haven't tested a magnet's slopes against measurement, but in 14 insulators without moments, half of 62 measured slopes, all under 10 cm⁻¹ per GPa, were met within 0.4."}, "notes": ["A Grüneisen parameter is −d ln ν/d ln V, and a slope is that times the frequency over the bulk modulus, both at zero pressure and 0 K.", "In our tests, two codes' Grüneisen parameters differed by up to 0.15 for lines above 170 cm⁻¹, and mostly by up to 0.4 for those from 90 to 150, and none under 90 was compared. For a line near 90 cm⁻¹ that pressure softens fast, they were −5.9 and −4.4.", "Polar modes are taken at their transverse frequencies.", "The magnetic order lowers the symmetry, and so splits some lines. Their means are given.", "The remaining notes are on the crystal's structure and ground state.", "In our tests on oxides, the gap in r²SCAN with a U missed measured ones by 0.5 eV on average, and was about as often too wide as too narrow.", "r²SCAN+U can choose the wrong magnetic order, or give one to a crystal that really has none."], "caution": "The crystal's structure or ground state is in some doubt; see the notes after the results.", "values": {"highest_mode_slope_cm-1_per_GPa": 4.8, "highest_mode_gruneisen_parameter": 1.39, "least_gruneisen_parameter_of_modes_from_50_cm-1": -0.32, "modes": [{"frequency_cm-1": 169, "symmetry": "A2u", "allowed_in": "infrared", "gruneisen_parameter": 0.7, "slope_cm-1_per_GPa": 0.6, "kinetic_energy_and_motion": "Zn 53%, Fe 29%"}, {"frequency_cm-1": 172, "symmetry": "Eu", "allowed_in": "infrared", "gruneisen_parameter": 0.05, "slope_cm-1_per_GPa": 0.0, "kinetic_energy_and_motion": "Fe 47%, Cr 36%"}, {"frequency_cm-1": 178, "symmetry": "A1g", "allowed_in": "Raman", "gruneisen_parameter": 1.35, "slope_cm-1_per_GPa": 1.2, "kinetic_energy_and_motion": "Zn 96%"}, {"frequency_cm-1": 182, "symmetry": "Eu", "allowed_in": "infrared", "gruneisen_parameter": 0.22, "slope_cm-1_per_GPa": 0.2, "kinetic_energy_and_motion": "Zn 51%, Cr 28%"}, {"frequency_cm-1": 182, "symmetry": "Eg", "allowed_in": "Raman", "gruneisen_parameter": 1.12, "slope_cm-1_per_GPa": 1.1, "kinetic_energy_and_motion": "Zn 95%"}, {"frequency_cm-1": 202, "symmetry": "A1u", "allowed_in": "neither Raman nor infrared", "gruneisen_parameter": -0.32, "slope_cm-1_per_GPa": -0.3, "kinetic_energy_and_motion": "Cr 77%, O 23%"}, {"frequency_cm-1": 282, "symmetry": "Eu", "allowed_in": "infrared", "gruneisen_parameter": 0.77, "slope_cm-1_per_GPa": 1.1, "kinetic_energy_and_motion": "Cr 72%, Fe 19%"}, {"frequency_cm-1": 329, "symmetry": "A2u", "allowed_in": "infrared", "gruneisen_parameter": 1.6, "slope_cm-1_per_GPa": 2.7, "kinetic_energy_and_motion": "Fe 39%, Cr 29%, Zn 17%"}, {"frequency_cm-1": 357, "symmetry": "Eu", "allowed_in": "infrared", "gruneisen_parameter": 1.12, "slope_cm-1_per_GPa": 2.0, "kinetic_energy_and_motion": "Cr 59%, O 16%, Zn 15%"}, {"frequency_cm-1": 382, "symmetry": "Eg", "allowed_in": "Raman", "gruneisen_parameter": 1.32, "slope_cm-1_per_GPa": 2.6, "kinetic_energy_and_motion": "O 100%"}, {"frequency_cm-1": 422, "symmetry": "A2u", "allowed_in": "infrared", "gruneisen_parameter": 0.83, "slope_cm-1_per_GPa": 1.8, "kinetic_energy_and_motion": "Cr 45%, O 37%, Fe 17%"}, {"frequency_cm-1": 427, "symmetry": "A2g", "allowed_in": "neither Raman nor infrared", "gruneisen_parameter": 1.23, "slope_cm-1_per_GPa": 2.7, "kinetic_energy_and_motion": "O 100%; stretches Cr–O"}, {"frequency_cm-1": 434, "symmetry": "Eu", "allowed_in": "infrared", "gruneisen_parameter": 1.58, "slope_cm-1_per_GPa": 3.5, "kinetic_energy_and_motion": "O 78%, Cr 19%; stretches Cr–O"}, {"frequency_cm-1": 442, "symmetry": "Eg", "allowed_in": "Raman", "gruneisen_parameter": 1.15, "slope_cm-1_per_GPa": 2.6, "kinetic_energy_and_motion": "O 100%; stretches Cr–O"}, {"frequency_cm-1": 448, "symmetry": "A1u", "allowed_in": "neither Raman nor infrared", "gruneisen_parameter": 1.63, "slope_cm-1_per_GPa": 3.8, "kinetic_energy_and_motion": "O 77%, Cr 23%; stretches Cr–O"}, {"frequency_cm-1": 468, "symmetry": "A2u", "allowed_in": "infrared", "gruneisen_parameter": 1.04, "slope_cm-1_per_GPa": 2.5, "kinetic_energy_and_motion": "Cr 60%, O 39%; stretches Cr–O"}, {"frequency_cm-1": 473, "symmetry": "Eu", "allowed_in": "infrared", "gruneisen_parameter": 1.47, "slope_cm-1_per_GPa": 3.6, "kinetic_energy_and_motion": "O 68%, Cr 31%; stretches Cr–O"}, {"frequency_cm-1": 490, "symmetry": "Eu", "allowed_in": "infrared", "gruneisen_parameter": 1.2, "slope_cm-1_per_GPa": 3.0, "kinetic_energy_and_motion": "O 96%; stretches Cr–O"}, {"frequency_cm-1": 494, "symmetry": "A1g", "allowed_in": "Raman", "gruneisen_parameter": 1.81, "slope_cm-1_per_GPa": 4.6, "kinetic_energy_and_motion": "O 97%; stretches Cr–O and Zn–O"}, {"frequency_cm-1": 494, "symmetry": "Eg", "allowed_in": "Raman", "gruneisen_parameter": 1.75, "slope_cm-1_per_GPa": 4.4, "kinetic_energy_and_motion": "O 96%; stretches Cr–O and Zn–O"}, {"frequency_cm-1": 584, "symmetry": "Eu", "allowed_in": "infrared", "gruneisen_parameter": 1.78, "slope_cm-1_per_GPa": 5.3, "kinetic_energy_and_motion": "O 78%, Cr 18%; stretches Cr–O and Zn–O"}, {"frequency_cm-1": 587, "symmetry": "A1g", "allowed_in": "Raman", "gruneisen_parameter": 1.33, "slope_cm-1_per_GPa": 4.0, "kinetic_energy_and_motion": "O 99%"}, {"frequency_cm-1": 595, "symmetry": "A2u", "allowed_in": "infrared", "gruneisen_parameter": 1.75, "slope_cm-1_per_GPa": 5.3, "kinetic_energy_and_motion": "O 77%, Cr 22%; stretches Cr–O and Zn–O"}, {"frequency_cm-1": 599, "symmetry": "Eg", "allowed_in": "Raman", "gruneisen_parameter": 1.29, "slope_cm-1_per_GPa": 4.0, "kinetic_energy_and_motion": "O 99%; stretches Cr–O"}, {"frequency_cm-1": 650, "symmetry": "A2u", "allowed_in": "infrared", "gruneisen_parameter": 1.6, "slope_cm-1_per_GPa": 5.3, "kinetic_energy_and_motion": "O 93%; stretches Zn–O and Cr–O"}, {"frequency_cm-1": 681, "symmetry": "A1g", "allowed_in": "Raman", "gruneisen_parameter": 1.39, "slope_cm-1_per_GPa": 4.8, "kinetic_energy_and_motion": "O 100%; stretches Zn–O"}], "bulk_modulus_GPa": 195, "percent_change_of_axes_for_1_percent_of_volume": {"a": 0.34, "c": 0.32}}, "structure": {"cell": {"a": 5.903, "c": 14.512}, "sites": [["Zn", "6c", 0, 0, 0.3755], ["Fe", "3a", 0, 0, 0], ["Cr", "9d", 0.5, 0, 0.5], ["O", "6c", 0, 0, 0.239], ["O", "18h", 0.1529, 0.8471, 0.0883]], "relaxed_in": "r²SCAN+U (U = 2.5 eV on Fe and 1 eV on Cr)", "starting_structure": "a calculated one from the Materials Project"}, "ground_state": {"method": "r²SCAN+U", "program": "dft", "energy_above_hull_meV_per_atom": 1, "magnetic_order": "antiferromagnetic"}, "notes_on_the_results": {"notes": ["A separate calculation of its harmonic spectrum, by frozen waves, found no imaginary mode at its own wavevectors.", "The remaining notes are on the crystal's structure and ground state.", "In its magnetic order, a distortion strains the crystal by up to 0.2% and shifts atoms by up to 0.01 Å, which is averaged out in the structure that is given."]}, "run_times": {"this_property": ["r²SCAN+U relaxation in a fixed cell, 7 runs (28 atoms, 150 k-points, spin-polarised): from 71 s (2 steps) to 1.9 min (4 steps) on 16 vCPUs, summing to 11 min.", "r²SCAN+U finite-difference Γ-point phonons with their ground state, 3 runs (28 atoms, 60 k-points, spin-polarised): 19 to 26 min each on 16 vCPUs (Intel Xeon), summing to 68 min.", "Together these used 21 vCPU-hours."]}}